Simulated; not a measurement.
{"formula": "CaCO3", "space_group": "P-1", "property": "band gap under pressure", "method": {"name": "r²SCAN, from cells of slightly less and more volume with the shape and atoms relaxed, at 0 K", "program": "dft", "known_error": "In our tests of r²SCAN on nine mostly stiff crystals without moments, the gap's dE/d ln V was on average 1.0 eV from the measured one and its dE/dP 7 meV per GPa, though a soft crystal's error per GPa can be many times that."}, "notes": ["The remaining notes are on the crystal's structure and ground state.", "The gap in r²SCAN is typically 20 to 30% too narrow, by our tests."], "values": {"gap_slope_with_pressure_meV_per_GPa": 48.1, "gap_slope_with_log_volume_eV": -2.78, "least_direct_gap_slope_with_log_volume_eV": -3.23, "hydrostatic_bulk_modulus_GPa": 57.8}, "measured": ["Measured on CaCO3 (R-3c): bulk modulus 76.1 GPa (Brillouin spectroscopy).", "Measured on CaCO3 (calcite, R-3c): bulk modulus 74.8 GPa (isotropic polycrystalline average).", "Measured on CaCO3 (calcite, R-3c): bulk modulus 74.8 GPa."], "structure": {"cell": {"a": 6.211, "b": 6.416, "c": 6.429, "alpha": 94.12, "beta": 105.74, "gamma": 106.44}, "sites": [["Ca", "2i", 0.0409, 0.2642, 0.3273], ["Ca", "2i", 0.4521, 0.8081, 0.222], ["C", "2i", 0.0105, 0.2408, 0.7767], ["C", "2i", 0.4795, 0.2691, 0.2649], ["O", "2i", 0.0431, 0.7717, 0.0467], ["O", "2i", 0.0837, 0.6494, 0.3629], ["O", "2i", 0.1422, 0.1372, 0.7227], ["O", "2i", 0.3802, 0.1372, 0.3802], ["O", "2i", 0.389, 0.7958, 0.8329], ["O", "2i", 0.438, 0.45, 0.2477]], "relaxed_in": "r²SCAN", "starting_structure": "a calculated one from the Materials Project"}, "ground_state": {"method": "r²SCAN", "program": "dft", "energy_above_hull_meV_per_atom": 0, "band_gap_eV": 5.75, "magnetic_order": "none"}, "notes_on_the_results": {"notes": ["With 2% less and more volume (steps of 0.02 in ln V), and the shape and atoms relaxed, the pressure changes by +1.23 and −1.08 GPa, which is a bulk modulus of 57.8 GPa. Each 1% of volume changes a by 0.31%, b by 0.15% and c by 0.27%, and the angles too.", "The r²SCAN gap changes by +57 meV when squeezed and by −54 meV when stretched, so dE/d ln V is −2.78 eV and dE/dP is 48.1 meV per GPa.", "The least direct gap changes by +67 meV when squeezed and by −62 meV when stretched, so its dE/d ln V is −3.23 eV and its dE/dP is 55.9 meV per GPa."]}, "run_times": {"this_property": ["r²SCAN relaxation in a fixed cell, 11 runs (20 atoms, 180 k-points): from 17 s (2 steps) to 40 s (6 steps) on 16 vCPUs (AMD EPYC), summing to 5.1 min.", "r²SCAN single point with band energies, 3 runs (20 atoms, 48 k-points, bands at 79 k-points): 10 s each on 16 vCPUs (AMD EPYC), summing to 30 s.", "Together these used 90 vCPU-minutes."]}}